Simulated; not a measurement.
{"step": "RhH* → Rh* + H*", "face": "Rh(111)", "about": "Part of a network of reactions for the thermal atomic layer deposition of Rh on itself. The slab was cut from the crystal at rev-vdW-DF2's lattice (a = 3.811 Å), and is 6.6 Å thick, with its lowest 50% of atoms held. In rev-vdW-DF2's tests of this slab with Cl, CO and an adatom, a finer k-mesh than the energies' moved an energy of adsorption by up to 0.01 eV (0.6%), a wider cell (where the site was the same) by 0.04 eV (2.1%), and more held layers by 0.06 eV (3.0%), where the percentages are of those energies' mean size. The clean slab has no moment in rev-vdW-DF2, but r²SCAN+rVV10 has a magnetic state that is 3 meV an atom lower, which isn't used.", "method": "Plane-wave PAW DFT in our DFT code. rev-vdW-DF2 made the structures and vibrations, from starts that learned potentials proposed, and r²SCAN+rVV10, optB88-vdW and RPBE are single points on those structures. optB88-vdW is close kin to rev-vdW-DF2, so their agreement shows little, and RPBE has no dispersion, so it binds large fragments too weakly. A star marks what is adsorbed. Each fragment is alone in its cell on a clean face, where a film that grows is crowded and rough. Energies are electronic, with no zero-point energy unless they say so. The slab is Rh64, with its lowest 32 atoms held, in a cell of 1.01 nm² by 22.5 Å, with a dipole correction. Its k-mesh is 2×2 shifted for structures and 3×3 shifted for energies, which are extrapolated from a Gaussian smearing of 0.2 eV. Each energy had a search for lower electronic states. rev-vdW-DF2's also tested for a magnet, and the other methods have spin only where it found one. Wavenumbers are with the slab held still, so by the reduced mass the stretch of a bond to one of its atoms is too low, by up to about half where that atom is much the lighter. Reactants and products are each at their lowest found, and apart, from runs that aren't among those timed here. Atoms count as bonded within 1.22 times the sum of their covalent radii plus 0.1 Å, and hollows of different stacking aren't told apart.", "search": "The learned potential PET-MAD began 18 scans and 40 guesses with the bonds half made, and refined the lowest, which it also tried at 24 other places. Another learned potential climbed from 32 copies of the lowest tops. DFT tried 3 of the lowest paths, and a lower one may exist. Moves between sites and conformers are taken to be faster than the step. One calculator jumped between all these structures, which is the likely cause of any warning on its trajectory's energy.", "known_errors": ["Against 15 barriers of small molecules on Ru, Rh, Ir and NiAl, derived from measurements (three are those of functionals that match molecular beams, one of them RPBE), the mean absolute error was 0.41 eV (46% of the mean size) in rev-vdW-DF2, 0.50 (55%) in r²SCAN+rVV10, 0.35 (39%) in optB88-vdW and 0.16 (18%) in RPBE. On average rev-vdW-DF2 put the 7 from the gas 0.56 eV (77%) too low, the 5 splittings on the surface 0.29 eV (31%) too low and the 3 recombinations 0.28 eV (22%) too high. In rev-vdW-DF2, 29 differences between them of over 0.2 eV (0.87 on average) were 58% off, and 86% had the right sign. So rev-vdW-DF2 missed our pass mark (0.2 eV and 25%, with differences under 50% off and 85% right in sign). RPBE met it. Trends between faces are barely tested. No measured case had a halogen, a precursor or a large ligand, or was on Mo or a silicide.", "In all 26 whole reactions that were checked against tabulated enthalpies (of metal halides, carbonyls and RuO₄), all four methods put the way from the gaseous precursor to the film too far uphill, by a mean 1.6 to 1.9 eV a molecule (47% to 57% of the mean size). Their spread doesn't show this error, and how it's shared among the steps is unknown.", "A random 162 steps were searched again on PET-MAD alone, about three times as hard and from another seed. In rev-vdW-DF2 its top was over 0.1 eV lower (about 14% of a typical barrier) in 24, and that much higher in 11. Only 10 of the lower ones were converged saddles that lead to the products, and those were at most 0.5 eV lower.", "As a test of the program alone, VASP made r²SCAN+rVV10 single points on the same structures for 1099 steps of smaller fragments without spin. Its barriers differed from our DFT code's by a mean 0.004 eV (0.6% of their mean size), and by at most 0.03."], "outcome": "The top is a saddle that was converged on DFT's forces, with a negative curvature along its mode. DFT relaxations from its two sides gave the structures before and after it. Those could stop at 0.05 eV/Å, so either may be a shelf and no true minimum.", "top_above_the_reactants_eV": {"rev-vdW-DF2": 0.23, "r²SCAN+rVV10": 0.26, "optB88-vdW": 0.26, "RPBE": 0.28, "range": "0.05 eV, 19% of their mean size (0.03 eV without RPBE)"}, "reaction_energy_eV": {"rev-vdW-DF2": 0.03, "r²SCAN+rVV10": 0.04, "optB88-vdW": 0.06, "RPBE": 0.09, "range": "0.06 eV, of values near zero (0.03 eV without RPBE)", "signs": "too near zero to tell"}, "rates": {"about": "By transition-state theory, at kT/h over the highest in free energy of the top and the two sides, with no tunnelling, diffusion or count of equivalent paths. Where two fragments meet, a constant is per site, and is to be multiplied by both coverages. The adsorbate's atoms vibrate harmonically on a rigid slab, with imaginary modes and those under 50 cm⁻¹ raised to that, which understates the entropy of what is loosely bound.", "°C": [200, 300, 400], "forward": {"rev-vdW-DF2_zero_point_change_to_the_top_eV": -0.04, "rev-vdW-DF2_prefactor_over_the_top_at_300_°C_per_s": "6.3e+12", "log10_rate_constant_per_s": {"rev-vdW-DF2": [10.8, 11.1, 11.4], "r²SCAN+rVV10": [10.5, 10.9, 11.2], "optB88-vdW": [10.5, 10.9, 11.2], "RPBE": [10.3, 10.7, 11.1], "range": [0.5, 0.4, 0.3], "range_without_RPBE": [0.3, 0.2, 0.2]}}, "backward": {"rev-vdW-DF2_zero_point_change_to_the_top_eV": -0.04, "rev-vdW-DF2_prefactor_over_the_top_at_300_°C_per_s": "1.1e+13", "log10_rate_constant_per_s": {"rev-vdW-DF2": [11.3, 11.6, 11.9], "r²SCAN+rVV10": [11.1, 11.5, 11.7], "optB88-vdW": [11.3, 11.7, 11.9], "RPBE": [11.4, 11.7, 11.9], "range": [0.3, 0.2, 0.2], "range_without_RPBE": [0.2, 0.2, 0.2]}}}, "in_rev-vdW-DF2": {"apart": {"RhH*": "Rh to 3 Rh; H to 1 Rh", "Rh*": "Rh to 3 Rh", "H*": "H to 3 Rh"}, "along_the_path": {"before": {"eV_against_the_top_on_the_structures_mesh": -0.05, "parting_Rh1–H2_Å": 1.79, "bonded": "Rh to 3 Rh; H to 2 Rh"}, "top": {"eV_against_the_top_on_the_structures_mesh": 0.0, "parting_Rh1–H2_Å": 2.3, "bonded": "Rh to 3 Rh; H to 2 Rh"}, "after": {"eV_against_the_top_on_the_structures_mesh": -0.09, "parting_Rh1–H2_Å": 3.02, "bonded": "Rh to 3 Rh; H to 3 Rh"}}, "at_the_top": {"bonds_to_the_slab_Å": {"Rh1–Rh(s)": [2.45, 2.46, 2.54], "H2–Rh(s)": [1.77, 1.79]}, "bader_charge_e": -0.07, "bader_charges_e": {"Rh1": 0.05, "H2": -0.12}, "work_function_eV": {"clean": 5.43, "with_it": 5.02}, "d_band_centre_of_the_bonded_atoms_when_clean_eV": -1.77, "largest_move_of_a_slab_atom_Å": 0.11, "wavenumbers_cm-1": "295i 81 90 185 824 1155", "structure_Å": "Rh1 0.00 0.00 1.91; H2 -0.85 -2.01 1.19; Rh(s) -1.54 -0.83 0.07; Rh(s) 1.31 -0.87 0.03; Rh(s) -0.14 1.58 0.03; Rh(s) -0.12 -3.18 0.06"}}, "run_times": ["a search for a fragment's poses with the learned potential PET-MAD (66 atoms): 101 s on 16 vCPUs (AMD EPYC).", "a search for a step's saddles with the learned potential PET-MAD (66 atoms): 814 s on 16 vCPUs (AMD EPYC).", "rev-vdW-DF2 search for a saddle and its ends in our DFT code, with the learned potential PET-MAD choosing the steps (66 atoms): 623 s on 16 vCPUs (AMD EPYC).", "rev-vdW-DF2 relaxation of a slab in our DFT code (64 atoms): 27 s on 16 vCPUs (AMD EPYC).", "rev-vdW-DF2 single point on a slab in our DFT code, with a search for lower electronic states, 3 runs (64 to 66 atoms): 21 to 438 s each on 16 vCPUs (AMD EPYC).", "r²SCAN+rVV10 single point on a slab in our DFT code, with a search for lower electronic states, 2 runs (64 to 66 atoms): 103 to 153 s each on 16 vCPUs (AMD EPYC).", "optB88-vdW single point on a slab in our DFT code, with a search for lower electronic states, 2 runs (64 to 66 atoms): 43 to 69 s each on 16 vCPUs (AMD EPYC).", "RPBE single point on a slab in our DFT code, with a search for lower electronic states, 2 runs (64 to 66 atoms): 26 to 43 s each on 16 vCPUs (AMD EPYC).", "searches for saddles and their ends with a learned potential, and not DFT (66 atoms): 11 s on one shared H100.", "rev-vdW-DF2 force constants of an adsorbate by finite differences in our DFT code (66 atoms): 219 s on 16 vCPUs (AMD EPYC)."]}